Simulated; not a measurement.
{"formula": "GdRe4Si2", "space_group": "Pnnm", "property": "relaxed structure and formation energy", "method": {"name": "r²SCAN", "program": "our DFT code", "known_error": "On alloys and other crystals with few anions or none in our tests, it missed measured formation enthalpies by 0.05 eV per atom and volumes by 1.5% on average. Its competing phases and elements may have used any of our builds. Put on one zero, their energies agreed within 0.13 meV per atom in nine of ten, but about one magnetic run in fifty ended in another state."}, "notes": ["A learned potential took the relaxation's first steps, and DFT finished it. No distortion of lower symmetry was looked for, except any that an order of spins or orbitals brings, so the crystal may be unstable against one.", "The values with spin–orbit coupling rest on a further run, with no atom moved and the spins started along c. All the others leave it out. In our tests on six compounds, our DFT code and VASP differed by 0.01 eV per atom on average in the coupling's effect on the formation energy.", "The hull is built from a list of measured and predicted phases of these elements, in the same method. Most of those were relaxed by a learned potential and then loosely by DFT, which in a few left the potential's cell as it was.", "In our tests the cohesive energies of 22 transition metals missed by 0.4 eV per atom on average, and a compound carries its elements' errors in proportion.", "The states at the Fermi level are averaged over about 0.1 eV.", "A label such as Re1 counts that element's sites, in the structure's order.", "The formation energy is relative to ferromagnetic hcp Gd, hcp Re and diamond Si.", "r²SCAN can choose the wrong magnetic order in a metal."], "caution": "Some of these results are doubtful; see the notes after them.", "values": {"formation_energy_eV_per_atom": -0.499, "energy_above_hull_meV_per_atom": 0, "cohesive_energy_eV_per_atom": 6.72, "band_gap_eV": 0.0, "states_at_fermi_level_per_eV_per_atom": 0.37, "unenhanced_sommerfeld_coefficient_mJ_per_K2_per_mol_of_atoms": 0.86, "density_g_per_cm3": 14.15, "volume_Å3_per_atom": 16.07, "magnetic_order": "antiferromagnetic", "kind_of_order_is_decided_in_this_method": false, "net_moment_μB_per_formula_unit": 0.0, "formation_energy_with_spin_orbit_eV_per_atom": -0.478, "band_gap_with_spin_orbit_eV": 0.0, "states_at_fermi_level_with_spin_orbit_per_eV_per_atom": 0.38, "dimensions_of_bonding": 3, "is_polar": false, "nearest_neighbours_Å": {"Re–Si": 2.44, "Gd–Si": 3.01}, "neighbours": {"Gd": "6 Si (4 at 3.01 and 2 at 3.04 Å) and 12 Re at 3.20 to 3.37 Å", "Re1": "3 Si (1 at 2.45 and 2 at 2.62 Å), 6 Re at 2.60 to 2.94 Å and 3 Gd (1 at 3.20 and 2 at 3.32 Å) [1 more Si at 3.14 Å]", "Re2": "3 Si (1 at 2.44 and 2 at 2.51 Å), 6 Re at 2.60 to 2.94 Å and 3 Gd (1 at 3.23 and 2 at 3.37 Å)", "Si": "6 Re at 2.44 to 2.62 Å and 3 Gd (2 at 3.01 and 1 at 3.04 Å)"}, "lowest_mixture_of_other_formulas": [{"formula": "GdRe2Si2", "space_group": "Imma", "share_of_atoms": 0.714, "formation_energy_eV_per_atom": -0.557, "structure_is_by_analogy": true}, {"formula": "Re", "share_of_atoms": 0.286}], "energy_above_that_mixture_meV_per_atom": -102}, "structure": {"cell": {"a": 7.13, "b": 7.614, "c": 4.144}, "sites": [["Gd", "2a", 0, 0, 0], ["Re", "4g", 0.1541, 0.3946, 0], ["Re", "4g", 0.4193, 0.1598, 0], ["Si", "4g", 0.2763, 0.6952, 0]], "relaxed_in": "r²SCAN", "before_relaxation": {"source": "a calculated one from the Materials Project", "space_group": "P4_2/mnm", "cell": {"a": 7.384, "c": 4.137}, "sites": [["Gd", "2a", 0, 0, 0], ["Re", "8i", 0.1574, 0.5934, 0], ["Si", "4f", 0.2903, 0.2903, 0]]}}, "notes_on_the_results": {"notes": ["The crystal's relaxation began in space group P4_2/mnm with 14 atoms in the primitive cell, and didn't keep that symmetry.", "Another structure of this formula, one built by analogy with a form of NdRe₄Si₂, in space group Pnnm too but with its atoms arranged differently, lies 6 meV per atom above the crystal.", "Another structure of this formula, one from the Materials Project in space group P4_2/mnm, lies 13 meV per atom above the crystal.", "The magnetic order is undecided, since the lowest states are too close to rank with confidence.", "The pattern of the opposed spins is in doubt, since the order that was lowest in rougher runs seems to lack a change of structure by which the ground state gained."]}, "run_times": {"relaxation_and_ground_state": ["Our DFT code, r²SCAN single point, 2 runs (14 atoms, spin-polarised): 16 s (54 k-points) and 23 s (192 k-points, light settings) on 4 vCPUs (AMD EPYC).", "Our DFT code, r²SCAN single point, 14 runs (spin-polarised): from 11 s (14 atoms, 192 k-points, light settings) to 66 s (28 atoms, 192 k-points) on 16 vCPUs (AMD EPYC), summing to 7.5 min.", "Our DFT code, r²SCAN relaxation, 5 runs (spin-polarised): from 15 s (14 atoms, 160 k-points, 5 steps) to 2.0 min (28 atoms, 192 k-points, 9 steps) on 16 vCPUs (AMD EPYC), summing to 4.6 min.", "Our DFT code, r²SCAN single point with band energies (28 atoms, 192 k-points, bands at 184 k-points, spin-polarised): 1.9 min on 16 vCPUs (AMD EPYC).", "Our DFT code, r²SCAN single point with density of states (28 atoms, 48 k-points, 384-point k-mesh for the density of states, spin-polarised): 63 s on 16 vCPUs (AMD EPYC).", "Our DFT code, r²SCAN+SOC single point with density of states (28 atoms, 48 k-points, 384-point k-mesh for the density of states): 24 min on 16 vCPUs (AMD EPYC).", "Together these used 10 vCPU-hours."]}}